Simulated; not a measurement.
{"formula": "CaAsI", "space_group": "P2_1/m", "property": "Bader charges", "method": {"name": "r²SCAN+rVV10, with Bader's analysis of the density", "program": "our DFT code", "known_error": "In our tests on over 100 crystals, our DFT code's and VASP's mean charges of an element differed by 0.01 e in the median, and by about 0.3 e at most, in perchlorates, where our DFT code's match a calculation with all the electrons."}, "notes": ["A Bader charge is not an oxidation state: in a salt it's usually smaller, and in an alloy it also counts how the atoms share the space.", "Our own script averages the atoms' charges, and gives any maximum of the density on a bond between two like atoms of a non-metal or metalloid to those atoms.", "Electrons between the atoms, as in an electride, count as an atom's unless the density has a maximum there.", "The values leave out spin–orbit coupling."], "caution": "The crystal's structure or ground state is in some doubt; see the notes after the results.", "structure": {"cell": {"a": 4.082, "b": 3.962, "c": 10.727, "beta": 91.37}, "sites": [["Ca", "2e", 0.2299, 0.25, 0.2153], ["As", "2e", 0.7009, 0.25, 0.0046], ["I", "2e", 0.2595, 0.25, 0.6469]], "relaxed_in": "r²SCAN+rVV10", "starting_structure": "a calculated one from the Alexandria database"}, "values": {"mean_charges_e": {"Ca": 1.45, "As": -0.67, "I": -0.78}, "mean_basin_volumes_Å3": {"Ca": 14.2, "As": 27.2, "I": 45.3}}, "ground_state": {"method": "r²SCAN+rVV10", "program": "our DFT code", "energy_above_hull_meV_per_atom": 13, "magnetic_order": "none"}, "notes_on_the_results": {"notes": ["The remaining notes are on the crystal's structure and ground state.", "The ground state's bands, in r²SCAN+rVV10, touch or overlap only slightly, and that functional can close a real gap."]}, "run_times": {"this_property": ["Our DFT code, r²SCAN+rVV10 single point with Bader charges (6 atoms, 240 k-points): 17 s on 4 vCPUs (AMD EPYC)."]}}